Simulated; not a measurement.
{"property": "XPS core-level shifts at a defect", "host": "Hf₀.₅Zr₀.₅O₂ in hafnia's polar orthorhombic form, with Hf and Zr in alternate (001) planes", "formula": "HfZrO4", "space_group": "Pc", "defect": "C on a site of O next to Mg on a site of Hf", "symbol": "C_O–Mg_Hf(+2)", "charge": 2, "series": ["Core-level shifts of Mg in Hf₀.₅Zr₀.₅O₂ in hafnia's polar orthorhombic form, with Hf and Zr in alternate (001) planes", "Core-level shifts of C in Hf₀.₅Zr₀.₅O₂ in hafnia's polar orthorhombic form, with Hf and Zr in alternate (001) planes", "Core-level shifts of the host's atoms around a guest on a site of O next to Mg on a site of Hf in Hf₀.₅Zr₀.₅O₂ in hafnia's polar orthorhombic form, with Hf and Zr in alternate (001) planes"], "method": "Every value is calculated by DFT, and not measured, in the plane-wave PAW program VASP 6.6.1. The cell has 144 sites, on a lattice from r²SCAN in our DFT code, with one mean-value k-point, a cutoff of 410 eV and the PAW files C, Hf_sv_GW, Mg_GW, O and Zr_sv. The start is the lowest state of this charge in an earlier search of many sites, shapes and spins, in r²SCAN and HSE06. Its relaxation is in the meta-GGA r²SCAN, as a closed shell. That state's bonds, charges and core levels are used to choose at most three atoms, within 5.5 Å of the defect. On that structure, r²SCAN, the screened hybrid HSE06 and the GGA PBEsol give each one's binding energy as the difference of two total energies (ΔSCF), without and with a whole core hole. Its electron leaves the cell, the valence electrons relax, and the atoms and the other core electrons are held. The hole has no spin, and there is no spin–orbit coupling. Such an energy holds a constant of the PAW file, so only its shift is given, from a reference in the same supercell. Our own code aligns each cell with the perfect one by its far atoms' core levels, and takes out the potential of a charged defect's images, as Kumagai and Oba's point charges (Phys. Rev. B 89, 195205) in the crystal's calculated static permittivity. Bader charges are from critic2, with the smooth valence density summed in the whole density's basins, so they can differ from all-electron ones. The warm-ups start from neutral atoms' density, which in a charged cell draws a harmless warning from VASP's mixer (BRMIX).", "definitions": "A positive shift is to a higher binding energy. It's that between two peaks of one sample, with one Fermi level, in the limit of few defects. A defect that moves the Fermi level also moves all the peaks together, which isn't counted. A charged defect's own potential is counted, with no screening by free carriers or by a nearby defect of the other sign. The initial-state part is from the Kohn–Sham core level in the ground state, and the screening part is the rest, which is negative where the electrons screen the hole better than at the reference. The final state is the one that an SCF with a closed shell reached, and there are no satellites, widths or intensities. Few atoms lie beside a dilute defect, so a shift doesn't show that its peak could be seen. A small v is a vacancy.", "lab_check": "This method missed its lab check, whose mark was a mean miss of 25%. On 36 shifts of a host's atom with one or two known bonds changed, r²SCAN's mean miss was 0.63 eV, or 56% of the measured shifts' mean size (59% in HSE06 and 52% in PBEsol). Of the 34 that were measured at 0.3 eV or more, it gave 33 the right sign and 1 almost no shift, but it gave the smaller shift of Si–H in silicon the wrong sign. All are lines of O, C, Si, Ge or As, so no metal's line was checked, and none was measured at a lone defect in a bulk crystal. They are of the same bond at a surface, at an interface or in a film, where its strain, screening and charge differ. Our shift was too large in 13 of the 14 where our defect was charged (mostly O–H), and too small in 15 of the 22 where it was neutral. On 6 shifts between two forms of a guest, mostly in heavily doped or implanted samples, r²SCAN's mean miss was 2.55 eV (89%), with every sign right. Most of that miss is from two shifts in SiO₂ between forms of opposite charge, which it made about 2.5 times too large.", "known_error": "In our tests in r²SCAN, a cell about twice as large moved 35 shifts at 16 charged defects by a mean 0.02 eV (1.5% of their mean size) and at most 0.08, and 12 shifts at 6 neutral ones by a mean 0.04 eV (6%) and at most 0.15, at a deep defect in silicon. A cutoff of 600 eV with harder PAW files for the light elements moved 20 shifts by a mean 0.01 eV (0.7%). Like atoms' core levels in the perfect cells differ by up to 0.04 eV, and mostly by under 0.01, so a shift of under 0.1 eV means little. Searching 61 defects again, with three times the random moves, found a lower state at 7 of their 183 stable charges (4%).", "notes": ["In our test on one pair of gas molecules, the frozen core of this PAW file for Mg made the Mg 2p shift 13% larger than all-electron ΔSCF's in PySCF."], "lines": [{"line": "Mg 2p", "atom": "Mg1", "which": "the defect's own Mg", "neighbours_in_r²SCAN": "6 O at 1.91 to 2.28 Å and 1 C at 2.34 Å", "Bader_charge_in_r²SCAN_e": 1.68, "against": "the line of Mg_Hf(-2) in the same crystal", "shift_eV": {"r²SCAN": 0.45, "HSE06": 0.48, "PBEsol": 0.43}, "agreement_between_methods": "The three methods agree on the sign. They span 0.05 eV, or 11% of their mean size.", "parts_in_r²SCAN_eV": {"initial_state": 0.57, "screening": -0.12}, "alignment_and_images_included_in_r²SCAN_eV": 0.57, "reference_sites_in_r²SCAN": [{"neighbours": "7 O at 2.06 to 2.52 Å", "Bader_charge_e": 1.71}]}, {"line": "C 1s", "atom": "C2", "which": "the defect's own C", "neighbours_in_r²SCAN": "2 O at 1.30 to 1.33 Å, 1 Hf at 2.34 Å and 1 Mg at 2.34 Å", "Bader_charge_in_r²SCAN_e": 1.09, "against": "the line of C_O(-2) in the same crystal", "note": "With the hole the lowest empty level lies only 0.16 eV in PBEsol above the highest filled one, at this k-point. So some charge may have fallen towards that hole, or another final state may lie close by, and this shift is less sure.", "shift_eV": {"r²SCAN": 8.42, "HSE06": 8.85, "PBEsol": 7.75}, "agreement_between_methods": "The three methods agree on the sign. They span 1.10 eV, or 13% of their mean size.", "parts_in_r²SCAN_eV": {"initial_state": 7.26, "screening": 1.16}, "alignment_and_images_included_in_r²SCAN_eV": 0.47, "reference_sites_in_r²SCAN": [{"neighbours": "2 Hf at 2.09 to 2.15 Å, 2 Zr at 2.10 to 2.13 Å and 3 O at 2.63 to 2.64 Å", "Bader_charge_e": -1.77}]}, {"line": "O 1s", "atom": "O3", "which": "the O whose bonds the defect changes most, or one of several such, which is on or near a site of its own, 1.3 Å from the nearest part of the defect", "neighbours_in_r²SCAN": "1 C at 1.30 Å, 1 Mg at 2.12 Å, 1 Zr at 2.38 Å and 1 Hf at 2.89 Å", "Bader_charge_in_r²SCAN_e": -1.31, "against": "the line of O on the same kind of site in the perfect crystal", "shift_eV": {"r²SCAN": 2.97, "HSE06": 3.04, "PBEsol": 2.81}, "shift_from_the_mean_line_of_all_its_sites_eV": {"r²SCAN": 2.75, "HSE06": 2.8, "PBEsol": 2.58}, "agreement_between_methods": "The three methods agree on the sign. They span 0.23 eV, or 8% of their mean size.", "parts_in_r²SCAN_eV": {"initial_state": 2.52, "screening": 0.45}, "alignment_and_images_included_in_r²SCAN_eV": 0.2, "reference_sites_in_r²SCAN": [{"share": 0.25, "neighbours": "2 Hf at 2.12 to 2.24 Å and 2 Zr at 2.15 to 2.26 Å", "Bader_charge_e": -1.34, "shift_from_the_mean_eV": 0.21}, {"share": 0.25, "neighbours": "2 Hf at 2.13 to 2.25 Å and 2 Zr at 2.13 to 2.26 Å", "Bader_charge_e": -1.34, "shift_from_the_mean_eV": 0.23}, {"is_this_atom's": true, "share": 0.25, "neighbours": "2 Hf at 2.04 to 2.13 Å and 1 Zr at 2.17 Å", "Bader_charge_e": -1.32, "shift_from_the_mean_eV": -0.22}, {"share": 0.25, "neighbours": "2 Zr at 2.04 to 2.16 Å and 1 Hf at 2.13 Å", "Bader_charge_e": -1.32, "shift_from_the_mean_eV": -0.22}]}], "structure_in_r²SCAN": {"shape": "One Mg lies 0.58 Å from a 7-fold site of Hf, with 6 O at 1.91 to 2.28 Å and 1 C at 2.34 Å. One C lies between the sites, with 2 O at 1.30 to 1.33 Å, 1 Hf at 2.34 Å and 1 Mg at 2.34 Å. A 3-fold site of O is empty, 2.58 Å from the Mg and 1.41 Å from the C. Those two atoms are 2.34 Å apart. Of the host's other atoms, these have drawn apart: Hf–O from 2.14 to 2.89 Å. The empty site of O is of kind 3 of 4, which has 2 Hf at 2.04 to 2.13 Å and 1 Zr at 2.17 Å in the perfect crystal.", "largest_force_eV_per_Å": 0.03, "triplet_above_the_closed_shell_at_this_structure_and_k_point_eV": 2.62, "nearest_and_most_shifted_atoms": {"columns": "atom, x, y and z (Å from the defect's middle), Bader charge (e), and initial-state shift (eV; C 1s, Hf 4f, Mg 2p, O 1s and Zr 3d) from its own site in the perfect crystal, or for one of the defect's own atoms from its reference", "rows": ["Mg1 -0.972 -1.228 0.171 +1.68 +0.57", "C2 0.020 0.887 0.367 +1.09 +7.26", "O3 -1.018 0.808 -0.416 -1.31 +2.52", "O4 -0.230 0.410 1.578 -1.32 +2.26", "O5 -2.251 -1.725 1.505 -1.37 -0.17", "O6 0.356 -1.928 -1.131 -1.41 +0.08", "O7 -2.438 -1.748 -1.113 -1.36 -0.04", "O8 0.448 -2.061 1.469 -1.37 +0.04", "Hf9 1.950 2.196 0.239 +2.58 +0.11", "Zr10 1.579 -0.788 -2.514 +2.64 +0.32", "O11 0.455 3.065 1.489 -1.32 +0.41", "O12 3.392 0.958 -0.577 -1.33 +0.57", "O13 0.325 3.004 -1.095 -1.34 +0.41", "O14 -0.192 0.293 -3.079 -1.31 +0.29", "O15 2.354 1.027 1.966 -1.32 +0.23", "O16 2.907 -1.631 -1.111 -1.34 +0.30", "Zr17 -1.167 2.123 2.779 +2.67 +0.67", "O18 -2.330 3.151 -1.054 -1.35 +0.50", "O19 3.113 3.430 1.457 -1.32 +0.50", "O20 3.106 -1.687 -3.682 -1.33 +0.47", "O21 -2.382 3.382 3.984 -1.33 +0.44"]}, "references": {"C_O(-2)": "One C lies on a 4-fold site of O, with 2 Hf at 2.09 to 2.15 Å, 2 Zr at 2.10 to 2.13 Å and 3 O at 2.63 to 2.64 Å. The site of O that holds C is of kind 1 of 4, which has 2 Hf at 2.12 to 2.24 Å and 2 Zr at 2.15 to 2.26 Å in the perfect crystal.", "Mg_Hf(-2)": "One Mg lies on a 7-fold site of Hf, with 7 O at 2.06 to 2.52 Å."}, "primitive_cell_Å": ["0.0000 5.0511 0.0000", "-0.0077 0.0000 5.0781", "5.2654 0.0000 -0.0080"], "supercell_matrix": [[-2, 1, -1], [1, -2, -1], [-1, -2, 1]], "nearest_image_Å": 12.5}, "run_times": ["r²SCAN relaxation in VASP, with core levels and a triplet's single point, 3 runs (144 atoms): 909 to 1,405 s each on 16 vCPUs (AMD EPYC).", "r²SCAN relaxation of the perfect cell in VASP, with core levels (144 atoms): 748 s on 16 vCPUs (AMD EPYC).", "r²SCAN single point in VASP, and its Bader charges in critic2, 4 runs (144 atoms): 220 to 341 s each on 16 vCPUs (AMD EPYC).", "r²SCAN single points without a core hole and with each, in VASP, from a semilocal warm-up, 4 runs (144 atoms): 526 to 1,454 s each on 16 vCPUs (AMD EPYC).", "HSE06 single point without a core hole, in VASP, from a semilocal warm-up, 4 runs (144 atoms): 1,276 to 1,714 s each on 16 vCPUs (AMD EPYC).", "HSE06 single point with a core hole, in VASP, from a semilocal warm-up, 9 runs (144 atoms): 953 to 2,092 s each on 16 vCPUs (AMD EPYC, Intel Xeon).", "PBEsol single points without a core hole and with each, in VASP, from a semilocal warm-up, 4 runs (144 atoms): 225 to 710 s each on 16 vCPUs (AMD EPYC).", "PBEsol single point without a core hole, in VASP, from a semilocal warm-up (144 atoms): 122 s on 16 vCPUs (AMD EPYC)."]}